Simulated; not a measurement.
{"formula": "Mn5Pd4Pt", "space_group": "Pmmm", "property": "relaxed structure and formation energy", "method": {"name": "r²SCAN", "program": "dft", "known_error": "On magnetic metals in our tests, it missed measured formation enthalpies by 0.08 eV per atom and volumes by 2% on average. Its competing phases and elements may have used any of our builds. Put on one zero, their energies agreed within 0.13 meV per atom in nine of ten, but about one magnetic run in fifty ended in another state."}, "notes": ["A learned potential took the relaxation's first steps, and DFT finished it. No distortion of lower symmetry was looked for, except any that an order of spins or orbitals brings, so the crystal may be unstable against one.", "The values with spin–orbit coupling rest on a further run, with no atom moved and the spins started along c. All the others leave it out.", "The hull is built from a list of measured and predicted phases of these elements, in the same method. Most of those were relaxed by a learned potential and then loosely by DFT, which in a few left the potential's cell as it was.", "In our tests the cohesive energies of 22 transition metals missed by 0.4 eV per atom on average, and a compound carries its elements' errors in proportion.", "The states at the Fermi level are averaged over about 0.1 eV.", "A label such as Mn1 counts that element's sites, in the structure's order.", "The formation energy is relative to antiferromagnetic δ-Mn (lower in r²SCAN than its usual form), fcc Pd (ferromagnetic in r²SCAN, unlike the real metal; the moments lower that metal by about 10 meV per Pd atom) and fcc Pt.", "Our list of phases has no other structure of this formula, so none was compared.", "r²SCAN can give a metal moments that are too large, or that the real one lacks, and can choose the wrong order.", "r²SCAN's large moments on Mn made several metals' volumes over 5% too large in our tests."], "structure": {"cell": {"a": 2.842, "b": 3.633, "c": 14.227}, "sites": [["Mn", "1a", 0, 0, 0], ["Mn", "2q", 0, 0, 0.2], ["Mn", "2q", 0, 0, 0.4006], ["Pd", "2t", 0.5, 0.5, 0.1], ["Pd", "2t", 0.5, 0.5, 0.2995], ["Pt", "1h", 0.5, 0.5, 0.5]], "relaxed_in": "r²SCAN", "before_relaxation": {"source": "a calculated one from the Alexandria database", "space_group": "P4/mmm", "cell": {"a": 3.232, "c": 14.394}, "sites": [["Mn", "1a", 0, 0, 0], ["Mn", "2g", 0, 0, 0.1991], ["Mn", "2g", 0, 0, 0.3976], ["Pd", "2h", 0.5, 0.5, 0.0998], ["Pd", "2h", 0.5, 0.5, 0.299], ["Pt", "1d", 0.5, 0.5, 0.5]]}}, "values": {"formation_energy_eV_per_atom": -0.591, "energy_above_hull_meV_per_atom": 0, "cohesive_energy_eV_per_atom": 4.41, "band_gap_eV": 0.0, "states_at_fermi_level_per_eV_per_atom": 0.11, "unenhanced_sommerfeld_coefficient_mJ_per_K2_per_mol_of_atoms": 0.25, "density_g_per_cm3": 10.12, "volume_Å3_per_atom": 14.69, "magnetic_order": "antiferromagnetic", "kind_of_order_is_decided_in_this_method": true, "net_moment_μB_per_formula_unit": 0.0, "formation_energy_with_spin_orbit_eV_per_atom": -0.585, "band_gap_with_spin_orbit_eV": 0.0, "states_at_fermi_level_with_spin_orbit_per_eV_per_atom": 0.11, "dimensions_of_bonding": 3, "is_polar": false, "nearest_neighbours_Å": {"Mn–Pt": 2.7, "Mn–Pd": 2.71}, "neighbours": {"Mn1": "8 Pd at 2.71 Å and 4 Mn (2 at 2.84 and 2 at 2.85 Å) [cuboctahedron]", "Mn2": "8 Pd at 2.71 Å and 4 Mn (2 at 2.84 and 2 at 2.85 Å) [cuboctahedron]", "Mn3": "4 Pt at 2.70 Å, 4 Pd at 2.72 Å and 4 Mn (1 at 2.83, 2 at 2.84 and 1 at 2.85 Å) [cuboctahedron]", "Pd1": "8 Mn at 2.71 Å and 4 Pd (3 at 2.84 and 1 at 2.85 Å) [cuboctahedron]", "Pd2": "8 Mn (4 at 2.71 and 4 at 2.72 Å), 3 Pd at 2.84 Å and 1 Pt at 2.85 Å [cuboctahedron]", "Pt": "8 Mn at 2.70 Å, 2 Pt at 2.84 Å and 2 Pd at 2.85 Å [cuboctahedron]"}, "lowest_mixture_of_other_formulas": [{"formula": "MnPd", "space_group": "P4/mmm", "share_of_atoms": 0.6, "formation_energy_eV_per_atom": -0.544, "structure_is_from": "the Materials Project"}, {"formula": "Mn2PdPt", "space_group": "I4/mmm", "share_of_atoms": 0.4, "formation_energy_eV_per_atom": -0.663, "structure_is_from": "the Materials Project"}], "energy_above_that_mixture_meV_per_atom": 0}, "notes_on_the_results": {"notes": ["The crystal's relaxation began in space group P4/mmm with 10 atoms in the primitive cell, and didn't keep that symmetry.", "Its electrons could fill whole bands, but these overlap the next by at least 1.50 eV."]}, "run_times": {"relaxation_and_ground_state": ["The learned potential PET-OMat, first guess at the structure, which DFT may not use (10 atoms): 11 s on 4 vCPUs (AMD EPYC).", "r²SCAN single point, 21 runs (spin-polarised): from 15 s (10 atoms, 64 k-points) to 76 s (10 atoms, 324 k-points, light settings) on 4 vCPUs (Intel Xeon), summing to 15 min.", "r²SCAN single point, 30 runs (20 atoms, spin-polarised): from 8 s to 51 s (both of those: 200 k-points, light settings) on 16 vCPUs, summing to 8.6 min.", "r²SCAN relaxation, 10 runs (spin-polarised): from 14 s (10 atoms, 288 k-points, 7 steps) to 41 s (20 atoms, 140 k-points, 9 steps) on 16 vCPUs, summing to 4.3 min.", "r²SCAN single point with band energies (20 atoms, 288 k-points, bands at 150 k-points, spin-polarised): 96 s on 16 vCPUs (Intel Xeon).", "r²SCAN single point with density of states (20 atoms, 70 k-points, 560-point k-mesh for the density of states, spin-polarised): 82 s on 16 vCPUs (Intel Xeon).", "r²SCAN+SOC single point with density of states (20 atoms, 70 k-points, 560-point k-mesh for the density of states): 1.7 min on 16 vCPUs (AMD EPYC).", "Together these used 5.7 vCPU-hours."]}}